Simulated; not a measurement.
{"formula": "Y2WRu5B2", "space_group": "P4/mbm", "property": "optical response and colour of a metal", "method": {"name": "r²SCAN", "program": "dft", "known_error": "In our tests on 21 metals, its reflectance near 633 nm missed the measured one by 4 percentage points in the median, but by 19 to 28 in copper, TiN and AuAl₂, and in an earlier test by 38 in VN."}, "notes": ["The spectrum is that of independent particles, without local fields or spin–orbit coupling. The free electrons' damping isn't calculated, but taken as 0.1 eV. The transitions between bands are smeared by 0.1 eV, and their lifetimes, which would smooth peaks and dips, are left out.", "A reflectance is a flat surface's at normal incidence, and the colour is that of its mirror reflection in daylight. They and ε are means over polarisations. The film is free-standing and has that mean ε, and the sunlight is AM1.5G. The sphere is far smaller than the wavelength, and a value for a range is a mean over photon energy.", "The lowest plasmon is taken as the first energy at which ε₁ rises through zero with an ε₂ under 2, or under 5 if that zero is sharp. The strongest peak of energy loss can lie far higher. Over 8 eV ε₁ often grazes zero, so the plasmon can be many eV wide, and another zero could have counted. Its energy hasn't been tested against measurement."], "structure": {"cell": {"a": 9.588, "c": 3.089}, "sites": [["Y", "4g", 0.1753, 0.6753, 0], ["W", "2a", 0, 0, 0], ["Ru", "2c", 0, 0.5, 0.5], ["Ru", "8j", 0.0695, 0.2154, 0.5], ["B", "4g", 0.3801, 0.8801, 0]], "relaxed_in": "r²SCAN", "starting_structure": "a calculated one from the Alexandria database"}, "values": {"unscreened_plasma_energy_of_free_electrons_eV": 3.49, "least_unscreened_plasma_energy_over_polarisations_eV": 2.95, "polarisation_of_plasmon_and_onset": "along c", "lowest_plasmon_eV": 13.62, "interband_onset_eV": null, "reflectance_percent": {"450 nm": 55, "550 nm": 55, "633 nm": 53, "650 nm": 53}, "permittivity_at_633_nm": {"ε1": 14, "ε2": 26}, "interband_ε2": {"0.5 eV": 40, "0.75 eV": 32, "1 eV": 25, "1.25 eV": 18, "1.5 eV": 23, "2 eV": 26, "3 eV": 24, "5 eV": 12}, "colour_CIELAB": {"L*": 79, "a*": -1, "b*": -1, "C*": 2}, "sunlight_absorbed_by_an_opaque_piece_percent": 45, "daylight_through_a_10_nm_film_percent": 15, "width_of_hyperbolic_range_eV": 0.0, "absorption_of_a_small_sphere_in_water_um2_per_um3": {"400 to 700 nm": 8.5, "700 to 1350 nm": 4.0}, "mean_interband_ε2_from_800_to_2500_nm": 26}, "ground_state": {"method": "r²SCAN", "program": "dft", "energy_above_hull_meV_per_atom": 0, "magnetic_order": "none"}, "notes_on_the_results": {"notes": ["The free electrons' plasma energy is 3.49 eV (2.9 across c and 4.4 along c). The plasmon is given for light polarised along c, where the crystal conducts best. That polarisation's ε₁ first rises through zero at 0.83 eV, but with an ε₂ of 19 that is too damped to count as a plasmon. The lowest zero that is sharp, or has little loss, is the plasmon at 13.62 eV.", "Up to 8 eV, the mean ε₂ of the transitions between bands has a local peak of 28 at 2.4 eV. For light polarised along c, the ε₂ of the transitions between bands is already over 1 at 0.3 eV, the lowest energy that is looked at, so no onset is given. A clear window, in which it stays under 1 just above the plasmon, is looked for only where the plasmon lies under 5 eV.", "Between 0.5 and 5 eV, a small sphere of it in water absorbs with its most prominent peak at 1.12 eV, where its cross-section for each volume is 4.6 μm² per μm³ and ε is 5.4 + 21i for the polarisation that absorbs most. By 5 eV that cross-section has risen further, to 45. The sphere's plasmon needs ε₁ near −3.5 and a small ε₂.", "From 3.02 eV to 3.68 eV, ε₁ is negative for one polarisation and positive for another, and that is the widest of several such stretches. But to count as hyperbolic it has to be larger in size than ε₂ in both, and no such range is 0.05 eV wide. Within that stretch it comes nearest at 3.23 eV, where ε is −2.7 + 22i across c and 2.8 + 23i along c."]}, "run_times": {"this_property": ["r²SCAN single point with independent-particle optics (20 atoms, 224 k-points, 112-point k-mesh for the optics, 292 bands, k·p interpolation between the k-points): 7.3 min on 4 vCPUs (Intel Xeon)."]}}